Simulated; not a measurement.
{"series": "Loss of OMe from Al(OMe)ₙMe₃₋ₙ as a radical, in the gas", "what_changes": "the number of OMe ligands, n", "about": "These values are gathered from the members' own records, and the series may have further members that aren't given here. A pair of members is compared in the methods that have both. The methods disagree on it if two put it in opposite orders, each by more than any stated margin, and it's otherwise too close to tell if one is within that margin. Signs are counted likewise. A percentage is null where the mean size is within the margin. Agreement between methods doesn't show that they're right.", "quantities": [{"quantity": "the reaction's enthalpy at 298 K, in kJ/mol", "methods_and_checks": ["Single points, in Gaussian bases, on PBE0-D3(BJ) structures, with shared vibrational and spin–orbit terms. CCSD(T) is in a triple-zeta basis, with MP2's correction to quadruple zeta. A member may never have been made. The check that follows covers only the members that are marked as within it. On 36 measured main-group bond enthalpies (nearly all to H, halogens or alkyls, and none of them to Ga or In), ωB97M-V is off by a mean of 10 kJ/mol (3.1%), and passes the marks that were set beforehand."], "members": [{"member": "AlMe2(OMe)", "ωB97M-V": 489.5, "PBE0-D3(BJ)": 456.7, "r²SCAN-D4": 457.1, "ωB97M(2)": 489.5, "CCSD(T)": 493.0}, {"member": "AlMe(OMe)2", "ωB97M-V": 481.1, "PBE0-D3(BJ)": 448.5, "r²SCAN-D4": 448.1, "ωB97M(2)": 480.0, "CCSD(T)": 485.6}, {"member": "Al(OMe)3", "ωB97M-V": 478.5, "PBE0-D3(BJ)": 444.9, "r²SCAN-D4": 443.5, "ωB97M(2)": 472.5, "CCSD(T)": 481.7}], "agreement": {"margin": 4.0, "all methods": {"on_each_member's_sign": {"agree": 3, "disagree": 0}, "on_each_pair's_order": {"agree": 2, "disagree": 0, "too_close_to_tell": 1}}, "PBE0-D3(BJ) against ωB97M-V": {"on_each_member's_sign": {"agree": 3, "disagree": 0}, "on_each_pair's_order": {"agree": 2, "disagree": 0, "too_close_to_tell": 1}, "mean_difference": -33.0, "mean_absolute_difference_as_percent_of_the_mean_size": 6.8, "mean_absolute_difference_in_changes_between_members_as_percent_of_their_mean_size": 9.1}, "r²SCAN-D4 against ωB97M-V": {"on_each_member's_sign": {"agree": 3, "disagree": 0}, "on_each_pair's_order": {"agree": 2, "disagree": 0, "too_close_to_tell": 1}, "mean_difference": -33.5, "mean_absolute_difference_as_percent_of_the_mean_size": 6.9, "mean_absolute_difference_in_changes_between_members_as_percent_of_their_mean_size": 23.6}, "ωB97M(2) against ωB97M-V": {"on_each_member's_sign": {"agree": 3, "disagree": 0}, "on_each_pair's_order": {"agree": 2, "disagree": 0, "too_close_to_tell": 1}, "mean_difference": -2.37, "mean_absolute_difference_as_percent_of_the_mean_size": 0.5, "mean_absolute_difference_in_changes_between_members_as_percent_of_their_mean_size": 54.5}, "CCSD(T) against ωB97M-V": {"on_each_member's_sign": {"agree": 3, "disagree": 0}, "on_each_pair's_order": {"agree": 2, "disagree": 0, "too_close_to_tell": 1}, "mean_difference": 3.73, "mean_absolute_difference_as_percent_of_the_mean_size": 0.8, "mean_absolute_difference_in_changes_between_members_as_percent_of_their_mean_size": 11.8}}}, {"quantity": "the length of the bond that breaks, in Å", "methods_and_checks": ["Relaxed in PBE0-D3(BJ), in the DFT code. On 33 measured gas-phase bond lengths, PBE0-D3(BJ) is off by a mean of 0.009 Å (0.5%), and passes the marks that were set beforehand."], "members": [{"member": "AlMe2(OMe)", "PBE0-D3(BJ)": 1.696}, {"member": "AlMe(OMe)2", "PBE0-D3(BJ)": 1.69}, {"member": "Al(OMe)3", "PBE0-D3(BJ)": 1.678}]}]}